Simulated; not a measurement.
{"material": "Zn(0001) on TiO₂-ended SrTiO₃(001) (cubic perovskite structure)", "family": "metal films on oxides and halides", "design": {"metal": "Zn(0001)", "substrate": "SrTiO3(001):TiO2"}, "interface": "Zn(0001) on TiO₂-ended SrTiO₃(001) (cubic perovskite structure)", "metal_structure": "hcp", "model": "A clean film on a clean face, at 0 K. It is strained to a common cell with at least six of its atoms to a layer, and never to a smaller one or a multiple of that, even where the two lattices match, so it usually meets the face at many different sites. The work of adhesion is the work to part them, or twice the metal's surface energy if that is less. The contact angle follows from it by the Young–Dupré equation.", "method": "r²SCAN+rVV10 with PAW at 450 eV, in the DFT code. The learned potential PET-MAD searched for the face's reconstruction and the film's placing, and DFT relaxed the lowest that it found, with the ceramic's lower half held and the film's outer layers rigid. There is no dipole correction. The metal's surface energy is for the film's own strain, by r²SCAN+rVV10, with its own PAW datasets and a smooth cutoff centred on 360 eV. The crystal was strained in the plane as the film is, and its planes' spacing was relaxed. A slab of eight such planes, with one cell in the plane and so no room to reconstruct, was relaxed along its normal, and counted from that crystal. Left free, its planes had moved sideways by under 0.5 Å. With no strain that method gives 0.58 J/m², against 0.58 at 450 eV in the DFT code. Each material's crystal, the ceramic's surface energy and an insulator's band edges were calculated once beforehand, and aren't among this design's timed runs. The crystals and edges are from the DFT code, and a surface energy whose method isn't given above is from the DFT code.", "check_against_measurements": {"summary": "The work of adhesion was compared with published wetting, mostly read at second hand (Harding 1970, Ogino 1973, Li 1992, Gladkikh 2015, and others). Nearly all is of liquid drops, whose works were divided by 0.78, the median ratio of the liquids' measured tensions to the calculated surface energies. On 46 pairs, changes were 0.73 J/m² off, against 0.84 for predicting none, but changes of substrate alone were no better than predicting none, and Fe, Co and Ni on silica came out about 1 J/m² too low. So the least change is supported only for a change of metal. A single contact angle, fitted to all pairs, does better, at 0.60. Pairs that reacted in the laboratory were left out, though some are allowed here, such as Ti on MgO. The angle was not scored, and the height and the barrier are unchecked. Three pairs that were found later, on Y₂O₃ and BaTiO₃, were missed by 0.4 to 0.6 J/m², and leave those figures nearly as they are. Only 16 of the listed crystals were compared, so the rest are unchecked, as are films of Sb, Bi and compounds.", "properties": {"work of adhesion": {"bar": "missed, with an error in a change of 0.73 J/m² where at most 0.45 was allowed, and 73% of signs right where 80% were needed", "least_change_taken_as_resolved": "0.8 J/m²"}}, "failed": {"a work of adhesion's change between two substrates": "an error in a change of 0.68 J/m², against a bar of 0.45 and 0.60 for predicting no change"}}, "warnings": ["A barrier below about 1 eV may be no barrier at all, since r²SCAN's Fermi level stops near its own conduction edge, which lies up to 0.8 eV below HSE06's.", "There is no Hubbard U, and no spin unless the metal is a magnet, so electrons that pass to the oxide's cations are poorly described."], "caution": "Some of these results are doubtful; see the notes after them.", "work_of_adhesion_J_per_m2": 0.69, "work_to_part_J_per_m2": 0.69, "work_to_part_before_sides_relax_J_per_m2": 1.03, "work_to_part_by_PET_MAD_J_per_m2": 0.43, "given_back_as_sides_relax_J_per_m2": {"film": 0.15, "ceramic": 0.18}, "contact_angle_degrees": 88, "metal_surface_energy_J_per_m2": 0.67, "ceramic_surface_energy_mean_of_both_faces_J_per_m2": 1.43, "first_layer_above_highest_ceramic_atom_angstrom": 2.49, "first_layer_to_nearest_ceramic_atom": {"Zn–Sr": {"least_angstrom": 4.46, "mean_angstrom": 4.85, "film_atoms": 12, "film_atoms_near_the_least": 6, "near_means_within_angstrom": 0.35}, "Zn–O": {"least_angstrom": 2.13, "mean_angstrom": 2.93, "film_atoms": 12, "film_atoms_near_the_least": 4, "near_means_within_angstrom": 0.35}, "Zn–Ti": {"least_angstrom": 2.94, "mean_angstrom": 3.2, "film_atoms": 12, "film_atoms_near_the_least": 9, "near_means_within_angstrom": 0.35}}, "in_the_top_angstrom_of_a_cell_of_the_bare_face": "2 O and 1 Ti", "area_angstrom2": 75.9, "film_principal_strains": [0.0528, 0.013], "angle_as_laid_between_film_shortest_in_plane_bond_and_face_shortest_repeat_degrees": 14.0, "k_mesh": [5, 2, 1], "electron_barrier_with_HSE06_edges_eV": 0.25, "ceramic_HSE06_gap_on_its_mesh_eV": 3.36, "barrier_range_over_the_middle_atoms_eV": 0.3, "barrier_definition": "The bulk's HSE06 conduction edge, lined up on the electrostatic potential at the slab's middle atoms, less the slab's r²SCAN+rVV10 Fermi level. The range is the span of those atoms' line-ups. That span is between single sites of a thin, relaxed slab, and isn't the mean's error. In 173 test designs the innermost atoms alone moved the mean by at most about 0.25 eV.", "bulk_HSE06_and_r2SCAN_edges_seconds_on_16_CPUs": 19, "structure_relaxed_by_PET_MAD": {"cell_angstrom": [[3.897, 3.897, 0.0], [-11.691, 7.794, 0.0], [0.0, 0.0, 30.596]], "elements": ["Sr", "Sr", "Sr", "Sr", "Sr", "O", "O", "O", "O", "O", "Ti", "Ti", "Ti", "Ti", "Ti", "O", "O", "O", "O", "O", "O", "O", "O", "O", "O", "Sr", "Sr", "Sr", "Sr", "Sr", "O", "O", "O", "O", "O", "Ti", "Ti", "Ti", "Ti", "Ti", "O", "O", "O", "O", "O", "O", "O", "O", "O", "O", "Sr", "Sr", "Sr", "Sr", "Sr", "O", "O", "O", "O", "O", "Ti", "Ti", "Ti", "Ti", "Ti", "O", "O", "O", "O", "O", "O", "O", "O", "O", "O", "Zn", "Zn", "Zn", "Zn", "Zn", "Zn", "Zn", "Zn", "Zn", "Zn", "Zn", "Zn", "Zn", "Zn", "Zn", "Zn", "Zn", "Zn", "Zn", "Zn", "Zn", "Zn", "Zn", "Zn", "Zn", "Zn", "Zn", "Zn", "Zn", "Zn", "Zn", "Zn", "Zn", "Zn", "Zn", "Zn", "Zn", "Zn", "Zn", "Zn", "Zn", "Zn", "Zn", "Zn", "Zn", "Zn", "Zn", "Zn"], "positions_angstrom": [[-7.793, 7.795, 5.688], [-3.896, 3.898, 5.688], [-3.896, 7.795, 5.688], [-11.69, 7.795, 5.688], [0.001, 3.898, 5.688], [-5.846, 9.743, 5.5], [-1.949, 5.846, 5.5], [-5.846, 5.846, 5.5], [1.948, 1.948, 5.5], [-1.949, 1.948, 5.5], [-5.844, 9.743, 7.4], [-1.947, 5.846, 7.4], [-5.844, 5.846, 7.4], [-9.741, 9.743, 7.4], [-1.947, 1.949, 7.4], [-7.794, 9.743, 7.446], [-3.897, 5.846, 7.446], [-7.794, 5.846, 7.446], [0.0, 1.949, 7.446], [0.0, 5.846, 7.446], [-5.844, 7.794, 7.447], [-1.947, 3.897, 7.447], [-5.844, 3.897, 7.447], [-9.741, 7.794, 7.447], [1.95, 3.897, 7.447], [-7.794, 7.794, 9.417], [-3.897, 3.897, 9.417], [-3.897, 7.794, 9.417], [0.0, 0.0, 9.417], [0.0, 3.897, 9.417], [-5.846, 9.743, 9.417], [-1.949, 5.846, 9.417], [-5.846, 5.846, 9.417], [1.948, 1.948, 9.417], [-1.949, 1.948, 9.417], [-5.854, 9.726, 11.322], [-1.968, 5.834, 11.326], [-5.87, 5.844, 11.314], [1.925, 1.946, 11.322], [-1.959, 1.932, 11.313], [-7.78, 9.742, 11.427], [-3.894, 5.845, 11.4], [-7.78, 5.861, 11.332], [0.004, 1.96, 11.34], [0.012, 5.848, 11.399], [-5.826, 7.795, 11.338], [-1.942, 3.897, 11.396], [-5.841, 3.906, 11.403], [-9.737, 7.801, 11.426], [1.967, 3.909, 11.334], [-7.79, 7.762, 13.355], [-3.925, 3.873, 13.348], [-3.91, 7.761, 13.375], [-7.833, 11.697, 13.348], [-0.033, 3.886, 13.373], [-5.705, 9.643, 13.329], [-1.941, 5.85, 13.329], [-5.907, 5.932, 13.374], [1.859, 2.076, 13.32], [-1.871, 1.895, 13.369], [-5.922, 9.742, 15.163], [-2.015, 5.782, 15.17], [-5.859, 5.759, 15.225], [-9.759, 9.676, 15.159], [-2.039, 1.94, 15.217], [-7.764, 9.766, 15.098], [-3.877, 5.868, 15.226], [-7.759, 5.935, 15.456], [0.066, 1.977, 15.426], [0.025, 5.859, 15.217], [-5.82, 7.862, 15.456], [-1.932, 3.914, 15.225], [-5.83, 3.923, 15.216], [-9.716, 7.818, 15.102], [2.032, 3.925, 15.421], [-5.925, 8.006, 17.521], [-3.439, 7.422, 18.204], [-7.971, 6.047, 17.508], [-5.443, 5.507, 18.292], [-2.836, 4.829, 18.201], [-0.27, 4.253, 18.22], [2.298, 3.715, 17.48], [-0.857, 6.808, 18.141], [-2.185, 2.249, 18.342], [0.234, 1.735, 17.515], [-8.97, 9.032, 18.072], [-6.72, 10.683, 18.109], [-7.544, 7.609, 19.665], [-5.048, 7.064, 20.459], [-5.635, 9.605, 20.463], [-6.99, 5.12, 20.469], [-4.36, 4.429, 20.48], [-1.71, 3.736, 20.504], [0.93, 3.038, 20.305], [-2.389, 6.366, 20.5], [0.229, 5.68, 20.506], [-1.036, 1.103, 20.458], [-10.138, 8.271, 20.414], [-8.199, 10.206, 20.411], [-6.065, 8.08, 22.726], [-3.467, 7.43, 22.726], [-8.013, 6.131, 22.726], [-5.415, 5.482, 22.726], [-2.817, 4.832, 22.726], [-0.219, 4.183, 22.726], [2.379, 3.533, 22.726], [-0.869, 6.781, 22.726], [-2.168, 2.234, 22.726], [0.43, 1.585, 22.726], [-8.663, 8.729, 22.726], [-6.714, 10.678, 22.726], [-7.58, 7.647, 25.096], [-4.982, 6.997, 25.096], [-5.632, 9.595, 25.096], [-6.931, 5.049, 25.096], [-4.333, 4.399, 25.096], [-1.735, 3.75, 25.096], [0.863, 3.1, 25.096], [-2.384, 6.348, 25.096], [0.214, 5.698, 25.096], [-1.085, 1.152, 25.096], [-10.178, 8.296, 25.096], [-8.23, 10.245, 25.096]]}, "structure_relaxed_by_DFT": {"cell_angstrom": [[3.897, 3.897, 0.0], [-11.691, 7.794, 0.0], [0.0, 0.0, 30.596]], "elements": ["Sr", "Sr", "Sr", "Sr", "Sr", "O", "O", "O", "O", "O", "Ti", "Ti", "Ti", "Ti", "Ti", "O", "O", "O", "O", "O", "O", "O", "O", "O", "O", "Sr", "Sr", "Sr", "Sr", "Sr", "O", "O", "O", "O", "O", "Ti", "Ti", "Ti", "Ti", "Ti", "O", "O", "O", "O", "O", "O", "O", "O", "O", "O", "Sr", "Sr", "Sr", "Sr", "Sr", "O", "O", "O", "O", "O", "Ti", "Ti", "Ti", "Ti", "Ti", "O", "O", "O", "O", "O", "O", "O", "O", "O", "O", "Zn", "Zn", "Zn", "Zn", "Zn", "Zn", "Zn", "Zn", "Zn", "Zn", "Zn", "Zn", "Zn", "Zn", "Zn", "Zn", "Zn", "Zn", "Zn", "Zn", "Zn", "Zn", "Zn", "Zn", "Zn", "Zn", "Zn", "Zn", "Zn", "Zn", "Zn", "Zn", "Zn", "Zn", "Zn", "Zn", "Zn", "Zn", "Zn", "Zn", "Zn", "Zn", "Zn", "Zn", "Zn", "Zn", "Zn", "Zn"], "positions_angstrom": [[-7.793, 7.795, 5.688], [-3.896, 3.898, 5.688], [-3.896, 7.795, 5.688], [-11.69, 7.795, 5.688], [0.001, 3.898, 5.688], [-5.846, 9.743, 5.5], [-1.949, 5.846, 5.5], [-5.846, 5.846, 5.5], [1.948, 1.948, 5.5], [-1.949, 1.948, 5.5], [-5.844, 9.743, 7.4], [-1.947, 5.846, 7.4], [-5.844, 5.846, 7.4], [-9.741, 9.743, 7.4], [-1.947, 1.949, 7.4], [-7.794, 9.743, 7.446], [-3.897, 5.846, 7.446], [-7.794, 5.846, 7.446], [0.0, 1.949, 7.446], [0.0, 5.846, 7.446], [-5.844, 7.794, 7.447], [-1.947, 3.897, 7.447], [-5.844, 3.897, 7.447], [-9.741, 7.794, 7.447], [1.95, 3.897, 7.447], [-7.794, 7.794, 9.417], [-3.897, 3.897, 9.417], [-3.897, 7.794, 9.417], [0.0, 0.0, 9.417], [0.0, 3.897, 9.417], [-5.846, 9.743, 9.417], [-1.949, 5.846, 9.417], [-5.846, 5.846, 9.417], [1.948, 1.948, 9.417], [-1.949, 1.948, 9.417], [-5.844, 9.721, 11.316], [-1.959, 5.831, 11.323], [-5.862, 5.841, 11.308], [1.93, 1.946, 11.315], [-1.95, 1.929, 11.307], [-7.788, 9.735, 11.431], [-3.899, 5.842, 11.392], [-7.785, 5.854, 11.316], [0.0, 1.954, 11.317], [0.01, 5.841, 11.394], [-5.836, 7.79, 11.317], [-1.948, 3.89, 11.392], [-5.846, 3.902, 11.393], [-9.745, 7.795, 11.431], [1.962, 3.902, 11.315], [-7.785, 7.752, 13.338], [-3.92, 3.866, 13.356], [-3.899, 7.75, 13.363], [-7.827, 11.689, 13.34], [-0.034, 3.887, 13.364], [-5.686, 9.609, 13.314], [-1.936, 5.85, 13.313], [-5.919, 5.944, 13.363], [1.827, 2.097, 13.308], [-1.841, 1.866, 13.362], [-5.901, 9.722, 15.136], [-2.009, 5.778, 15.156], [-5.862, 5.762, 15.211], [-9.748, 9.671, 15.128], [-2.02, 1.922, 15.206], [-7.768, 9.742, 15.036], [-3.879, 5.855, 15.18], [-7.773, 5.92, 15.436], [0.072, 1.952, 15.441], [0.035, 5.842, 15.172], [-5.825, 7.85, 15.445], [-1.925, 3.903, 15.178], [-5.839, 3.919, 15.171], [-9.725, 7.805, 15.032], [2.034, 3.904, 15.426], [-6.046, 8.043, 17.565], [-3.482, 7.469, 18.144], [-7.995, 6.162, 17.543], [-5.457, 5.53, 18.217], [-2.837, 4.87, 18.142], [-0.254, 4.235, 18.122], [2.316, 3.643, 17.519], [-0.898, 6.808, 18.101], [-2.199, 2.267, 18.236], [0.305, 1.68, 17.556], [-8.743, 8.835, 17.978], [-6.73, 10.708, 18.058], [-7.595, 7.668, 20.108], [-5.026, 7.079, 20.357], [-5.656, 9.629, 20.358], [-6.998, 5.108, 20.361], [-4.359, 4.436, 20.371], [-1.716, 3.756, 20.381], [0.91, 3.074, 20.26], [-2.397, 6.382, 20.402], [0.217, 5.694, 20.379], [-1.053, 1.131, 20.345], [-10.186, 8.31, 20.3], [-8.228, 10.264, 20.301], [-6.078, 8.104, 22.593], [-3.48, 7.454, 22.593], [-8.026, 6.155, 22.593], [-5.428, 5.506, 22.593], [-2.83, 4.856, 22.593], [-0.232, 4.207, 22.593], [2.366, 3.557, 22.593], [-0.882, 6.805, 22.593], [-2.181, 2.258, 22.593], [0.417, 1.609, 22.593], [-8.676, 8.753, 22.593], [-6.727, 10.702, 22.593], [-7.593, 7.671, 24.963], [-4.995, 7.021, 24.963], [-5.645, 9.62, 24.963], [-6.944, 5.073, 24.963], [-4.346, 4.423, 24.963], [-1.748, 3.774, 24.963], [0.85, 3.124, 24.963], [-2.397, 6.372, 24.963], [0.201, 5.722, 24.963], [-1.098, 1.176, 24.963], [-10.191, 8.32, 24.963], [-8.243, 10.269, 24.963]]}, "notes_on_the_results": {"warnings": ["The ceramic's top, from which the height is taken, is at its highest O, and 0.20 Å above the bare face's. Of the atoms in its outer 1 Å, 4 of 10 O have risen by 0.18 to 0.20 Å and 2 of 10 O have sunk by 0.21 Å. The rest have kept their heights within 0.1 Å.", "To fit the cell, the film's area is enlarged by over 5%. The metal's surface energy is that strained film's. The comparison with measurements used unstrained ones, so it doesn't test this one.", "The work to part, the contact angle and any cap on the work of adhesion are the strained film's too. A thick film or a drop would shed the strain, and its values would need a less strained cell."]}, "run_times": ["search of a film's placings with PET-MAD (123 atoms): 140 s on 16 vCPUs (AMD EPYC).", "r²SCAN+rVV10 relaxation of a slab, 5 runs (48 to 123 atoms): 52 to 474 s each on 16 vCPUs (AMD EPYC).", "r²SCAN+rVV10 levels of a slab (123 atoms): 84 s on 16 vCPUs (AMD EPYC).", "r²SCAN+rVV10 relaxation of a metal's crystal and slab, 4 runs (2 atoms): 11 to 39 s each on 16 vCPUs (AMD EPYC, Intel Xeon)."]}